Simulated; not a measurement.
{"formula": "Ca2CoIn8", "space_group": "P4/mmm", "property": "orbital make-up of the electronic states", "method": {"name": "r²SCAN, with Löwdin's projections of the states", "program": "our DFT code", "known_error": "In our tests on 61 crystals, our DFT code and VASP agreed within 0.05 eV on a centre and 1 point on a share nine times in ten, but another choice of orbitals often changes a share by 10 to 60% of itself, and typically moves a centre by 0.1 eV, or by 0.3 for an early metal's d and 0.7 for a metal's p."}, "notes": ["Our DFT code projects the states on free atoms' orbitals, made orthogonal by Löwdin's method, and our own script averages over energy, so counts and shares are approximate.", "A shell's centre is the mean energy of the middle 80% of its filled states, over all its element's atoms, and its marks are the means around their 10% and 90% points. Its count includes its share of the bonds, so a formally empty shell has one too.", "Energies are from the Fermi level, and states are counted down to −12 eV, or −17 for In 5s and In 5p. A shell may have gaps between its marks, so its centre is a mean and needn't be a level. Weight in a distant band can pull a mark far out, and the centre too.", "Densities of states are of both spins, and are converged to about 5%, except beside narrow peaks and in dips. Those at the Fermi level are averaged over about 0.1 eV, so beside a steep edge they take in its tail.", "The rest of the states lies in shells that aren't named, such as most elements' outer s, or in no orbital, as between the atoms. Most metals' empty p shells aren't projected on, so their neighbours' counts and shares take in part of that weight.", "The empty d shell of Ca is projected on for the shares, and not for the counts.", "The d shell of Ca is wide enough to take in part of the neighbours' states, so its weight at the Fermi level can be too high.", "These states are calculated without spin–orbit coupling, which would split In 5p.", "The remaining notes are on the crystal's structure and ground state.", "r²SCAN puts the magnetic metals Cr, Fe and Co too low in energy beside many of their compounds, so one that has been made can seem unstable, most of all where that element is among its competing phases.", "r²SCAN can give a metal moments that are too large, or that the real one lacks, and can choose the wrong order."], "structure": {"cell": {"a": 4.6, "c": 12.246}, "sites": [["Ca", "2g", 0, 0, 0.3049], ["Co", "1a", 0, 0, 0], ["In", "2e", 0, 0.5, 0.5], ["In", "2h", 0.5, 0.5, 0.3055], ["In", "4i", 0, 0.5, 0.1176]], "relaxed_in": "r²SCAN", "starting_structure": "a calculated one, made by putting other elements into a structure from the Materials Project or the Crystallography Open Database and relaxing it with the learned potential PET-OMat"}, "values": {"filled_shells": {"Co 3d": {"electrons_per_atom": 8.0, "centre_eV": -1.42, "lower_mark_eV": -2.6, "upper_mark_eV": -0.5}, "In 5s": {"electrons_per_atom": 1.2, "centre_eV": -5.35, "lower_mark_eV": -8.4, "upper_mark_eV": -1.8}, "In 5p": {"electrons_per_atom": 2.2, "centre_eV": -2.96, "lower_mark_eV": -7.1, "upper_mark_eV": -0.6}}, "states_at_the_fermi_level_per_eV_per_atom": 0.38, "mean_states_per_eV_per_atom_in_ranges_from_the_fermi_level": {"−1.5 to 0 eV": 0.67, "−0.3 to 0 eV": 0.4, "0 to 0.3 eV": 0.43, "0 to 1.5 eV": 0.44}, "shares_at_the_fermi_level_percent": {"In 5p": 48, "Co 3d": 21, "Ca 3d": 16, "In 5s": 12, "the rest": 3}, "states_at_the_fermi_level_per_eV_per_atom_of_its_element": {"Ca 3d": 0.33, "Co 3d": 0.86, "In 5s": 0.061, "In 5p": 0.25}}, "ground_state": {"method": "r²SCAN", "program": "our DFT code", "energy_above_hull_meV_per_atom": 33, "magnetic_order": "antiferromagnetic"}, "notes_on_the_results": {"notes": ["Within 1.5 eV of the Fermi level the density of states, per eV and atom and averaged over about 0.1 eV, is highest (0.92) at −1.15 eV. It stays above half of that from −2.63 to −0.23 eV, which reaches beyond those 1.5 eV. Within 1.5 eV of the Fermi level it is lowest (0.38) at the Fermi level."]}, "run_times": {"this_property": ["Our DFT code, r²SCAN single point with density of states, 4 runs (22 atoms, 600-point k-mesh for the density of states, spin-polarised): from 68 s to 1.8 min (both of those: 320 k-points) on 16 vCPUs (AMD EPYC), summing to 5.6 min.", "Of these, the runs added for the analysis of the shells (methods run: r²SCAN) used 37 vCPU-minutes.", "Of these, the runs added for the analysis of the Fermi level (methods run: r²SCAN) used 53 vCPU-minutes.", "A calculation may also rest on runs that weren't added for it."]}}